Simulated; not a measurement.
{"formula": "LiBaSmS3", "space_group": "Pnma", "property": "relaxed structure and formation energy", "method": {"name": "r²SCAN", "program": "our DFT code", "known_error": "On compounds of trivalent lanthanides with 4f in the core in our tests, it missed measured volumes by 1.5% and five formation enthalpies by 0.1 eV per atom on average. Its competing phases and elements may have used any of our builds. Put on one zero, their energies agreed within 0.13 meV per atom in nine of ten, but about one magnetic run in fifty ended in another state."}, "notes": ["A learned potential took the relaxation's first steps, and DFT finished it. No distortion of lower symmetry was looked for, except any that an order of spins or orbitals brings, so the crystal may be unstable against one.", "The hull is built from a list of measured and predicted phases of these elements, in the same method. Most of those were relaxed by a learned potential and then loosely by DFT, which in a few left the potential's cell as it was.", "A label such as S1 counts that element's sites, in the structure's order.", "The formation energy is relative to bcc Li, bcc Ba, rhombohedral Sm and orthorhombic S₈.", "Our list of phases has no other structure of this formula, so none was compared.", "Sm is calculated as trivalent, with its 4f electrons held in the core, so their moment and levels are left out. Its PAW file is pslibrary's, regenerated with an added f projector that was set by agreement with VASP.", "Holding 4f in the core leaves false steps in formation energy from one lanthanide to the next. The energy above the hull mostly cancels these steps. A frozen 4f shell overstates the lanthanides' contraction. In our r²SCAN tests against measured cells, insulators' volumes were typically 2% too large with Pr or Nd and 1 to 2% too small with Dy to Tm, against 0.5% too large with Y, La or Lu. Sm's empty 4f level may really lie below the conduction band, and narrow the gap.", "The gap in r²SCAN is usually too narrow, unless a real 4f level lies inside it."], "structure": {"cell": {"a": 10.543, "b": 4.142, "c": 13.535}, "sites": [["Li", "4c", 0.2388, 0.25, 0.2222], ["Ba", "4c", 0.2671, 0.25, 0.496], ["Sm", "4c", 0.0106, 0.25, 0.743], ["S", "4c", 0.052, 0.25, 0.1222], ["S", "4c", 0.2581, 0.25, 0.8184], ["S", "4c", 0.4188, 0.25, 0.1152]], "relaxed_in": "r²SCAN", "before_relaxation": {"source": "a calculated one from the Open Quantum Materials Database", "space_group": "Pnma", "cell": {"a": 10.535, "b": 4.152, "c": 13.576}, "sites": [["Li", "4c", 0.2408, 0.25, 0.2226], ["Ba", "4c", 0.2609, 0.25, 0.4961], ["Sm", "4c", 0.0088, 0.25, 0.7463], ["S", "4c", 0.0553, 0.25, 0.1203], ["S", "4c", 0.2573, 0.25, 0.819], ["S", "4c", 0.423, 0.25, 0.1173]]}}, "values": {"formation_energy_eV_per_atom": -2.236, "energy_above_hull_meV_per_atom": 0, "band_gap_eV": 2.21, "gap_is_direct": true, "least_direct_gap_eV": 2.21, "density_g_per_cm3": 4.39, "volume_Å3_per_atom": 24.63, "magnetic_order_without_4f_moments": "none", "dimensions_of_bonding": 3, "is_polar": false, "nearest_neighbours_Å": {"Li–S": 2.39, "Sm–S": 2.79, "Ba–S": 3.18}, "neighbours": {"Li": "4 S (2 at 2.39 and 2 at 2.45 Å) [LiS₄ tetrahedron, angles 108 to 116°]", "Ba": "8 S (7 at 3.18 to 3.40 and 1 at 3.97 Å) and 3 Li (2 at 3.70 and 1 at 3.72 Å) [1 more S at 4.36 Å]", "Sm": "6 S (1 at 2.79, 3 at 2.80 and 2 at 2.84 Å) [SmS₆ octahedron, angles 85 to 95°]", "S1": "1 Li at 2.39 Å, 2 Sm at 2.84 Å and 3 Ba (2 at 3.29 and 1 at 3.40 Å)", "S2": "2 Li at 2.45 Å (116° apart), 2 Sm at 2.79 and 2.80 Å and 2 Ba at 3.18 Å", "S3": "1 Li at 2.39 Å, 2 Sm at 2.80 Å and 3 Ba (2 at 3.28 and 1 at 3.97 Å)"}, "shortest_distances_of_other_pairs_Å": {"Li–Sm": 3.37}, "lowest_mixture_of_other_formulas": [{"formula": "BaSm2S4", "space_group": "Pnma", "share_of_atoms": 0.583, "formation_energy_eV_per_atom": -2.46, "structure_is_from": "the Materials Project"}, {"formula": "Li2S", "space_group": "Fm-3m", "share_of_atoms": 0.25, "formation_energy_eV_per_atom": -1.511, "structure_is_from": "the Materials Project"}, {"formula": "BaS", "space_group": "Fm-3m", "share_of_atoms": 0.167, "formation_energy_eV_per_atom": -2.428, "structure_is_from": "the Materials Project"}], "energy_above_that_mixture_meV_per_atom": -19}, "notes_on_the_results": {"notes": ["Through its 4 S, Li shares edges with 3 Ba and 4 Sm, and corners with 2 Li (Li–S–Li 116°) and 4 Ba. Through its 8 S, Ba shares faces with 2 Ba, edges with 3 Li, 4 Ba and 6 Sm, and corners with 4 Li and 4 Sm. Through its 6 S, Sm shares edges with 4 Li, 6 Ba and 2 Sm, and corners with 4 Ba and 2 Sm (Sm–S–Sm 141°).", "The relaxed crystal is itself among the listed phases, one from OQMD.", "No moments survive from a start with parallel spins.", "The band gap is direct, at Γ."]}, "run_times": {"relaxation_and_ground_state": ["The learned potential PET-OMat, first guess at the structure, which DFT may not use (24 atoms): 12 s on 4 vCPUs (Intel Xeon).", "Our DFT code, r²SCAN single point (24 atoms, 20 k-points, spin-polarised): 44 s on 4 vCPUs (Intel Xeon).", "Our DFT code, r²SCAN single point (24 atoms, 72 k-points): 29 s on 16 vCPUs (Intel Xeon).", "Our DFT code, r²SCAN relaxation (24 atoms, 20 k-points, 5 steps): 16 s on 16 vCPUs (Intel Xeon).", "Our DFT code, r²SCAN single point with band energies (24 atoms, 20 k-points, bands at 36 k-points): 28 s on 16 vCPUs (Intel Xeon).", "Our DFT code, r²SCAN single point with band energies (24 atoms, 20 k-points, bands at 9 k-points): 37 s on 4 vCPUs (Intel Xeon).", "Together these used 26 vCPU-minutes."]}}